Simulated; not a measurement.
{"formula": "Y6Ru2Cu", "space_group": "Immm", "property": "Mössbauer parameters", "of": {"nucleus": "99Ru"}, "method": {"name": "r²SCAN", "program": "dft", "known_error": "In our tests its isomer shifts missed 11 measured ones by 0.06 mm/s on average, of a range of 1.9."}, "notes": ["The parameters are for atoms at rest. Velocities are for the γ ray of 89.4 keV. The coupling is eQVzz, for the excited level's tabulated quadrupole moment Q of +231 mb (Stone, IAEA, INDC(NDS)-0833, 2021). A site's number counts its element's sites in the structure's order.", "The isomer shift is against Ru metal, from the density at the nucleus by a straight line that is fitted to the measured shifts of 11 sites. Four of those are complex ions, which we calculated in salts of our own choice. We haven't compared this nucleus's calculated couplings with measured ones."], "values": {"sites": {"Ru1": {"isomer_shift_mm_per_s": 0.2, "quadrupole_coupling_mm_per_s": -0.66, "Vzz_1e21_V_per_m2": -8.54, "asymmetry": 0.34, "Vzz_axis": "along a (towards a neighbouring Cu)"}, "Ru2": {"isomer_shift_mm_per_s": 0.24, "quadrupole_coupling_mm_per_s": -0.35, "Vzz_1e21_V_per_m2": -4.5, "asymmetry": 0.76, "Vzz_axis": "along a"}}, "mean_isomer_shift_mm_per_s": 0.22}, "structure": {"cell": {"a": 9.44, "b": 9.386, "c": 10.16}, "sites": [["Y", "8l", 0, 0.1824, 0.1711], ["Y", "8m", 0.3098, 0, 0.246], ["Y", "8n", 0.3224, 0.2737, 0], ["Ru", "4e", 0.1831, 0, 0], ["Ru", "4i", 0, 0, 0.3772], ["Cu", "2b", 0, 0.5, 0.5], ["Cu", "2d", 0.5, 0, 0.5]], "relaxed_in": "r²SCAN", "starting_structure": "a calculated one from the Alexandria database"}, "ground_state": {"method": "r²SCAN", "program": "dft", "energy_above_hull_meV_per_atom": 72, "magnetic_order": "none"}, "notes_on_the_results": {"notes": ["By Löwdin's projections, Ru1's d orbitals hold 7.66 electrons, and dxy + dx²−y² − (dxz + dyz)/2 − dz² is +0.12, with z along the axis of Vzz; Ru2's d orbitals hold 7.61 electrons, and dxy + dx²−y² − (dxz + dyz)/2 − dz² is 0.00, with z along the axis of Vzz. These counts move charge from anions to cations, so they compare only between sites with like neighbours, and to about 0.03 electron. A positive imbalance makes Vzz more positive, but uneven p orbitals, which aren't counted, often outweigh it."]}, "run_times": {"this_property": ["r²SCAN single point with electric field gradients, 2 runs (18 atoms): 43 s (192 k-points) and 49 s (500 k-points) on 16 vCPUs (Intel Xeon).", "r²SCAN single point (18 atoms, 192 k-points): 44 s on 16 vCPUs (Intel Xeon).", "Together these used 36 vCPU-minutes."]}}